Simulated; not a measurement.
{"formula": "VMo2", "space_group": "Cmcm", "property": "optical response and colour of a metal", "method": {"name": "r²SCAN", "program": "dft", "known_error": "In our tests on 21 metals, its reflectance near 633 nm missed the measured one by 4 percentage points in the median, but by 19 to 28 in copper, TiN and AuAl₂, and in an earlier test by 38 in VN."}, "notes": ["The spectrum is that of independent particles, without local fields or spin–orbit coupling. The free electrons' damping isn't calculated, but taken as 0.1 eV. The transitions between bands are smeared by 0.1 eV, and their lifetimes, which would smooth peaks and dips, are left out.", "A reflectance is a flat surface's at normal incidence, and the colour is that of its mirror reflection in daylight. They and ε are means over polarisations. The film is free-standing and has that mean ε, and the sunlight is AM1.5G. The sphere is far smaller than the wavelength, and a value for a range is a mean over photon energy. The dip is the lowest clear local minimum from 390 to 750 nm, and its place is only rough.", "The lowest plasmon is taken as the first energy at which ε₁ rises through zero with an ε₂ under 2, or under 5 if that zero is sharp. The strongest peak of energy loss can lie far higher. Over 8 eV ε₁ often grazes zero, so the plasmon can be many eV wide, and another zero could have counted. Its energy hasn't been tested against measurement."], "caution": "The crystal's structure or ground state is in some doubt; see the notes after the results.", "structure": {"cell": {"a": 4.358, "b": 9.273, "c": 4.392}, "sites": [["V", "4c", 0, 0.0826, 0.25], ["Mo", "4c", 0, 0.4168, 0.25], ["Mo", "4c", 0, 0.7515, 0.25]], "relaxed_in": "r²SCAN", "starting_structure": "a calculated one from the Alexandria database"}, "values": {"unscreened_plasma_energy_of_free_electrons_eV": 6.57, "least_unscreened_plasma_energy_over_polarisations_eV": 6.0, "polarisation_of_plasmon_and_onset": "along c", "lowest_plasmon_eV": 11.12, "interband_onset_eV": null, "reflectance_percent": {"450 nm": 56, "550 nm": 60, "633 nm": 60, "650 nm": 61}, "permittivity_at_633_nm": {"ε1": -1.2, "ε2": 29}, "dip_in_reflectance": {"wavelength_nm": 410, "reflectance_percent": 54}, "interband_ε2": {"0.5 eV": 86, "0.75 eV": 56, "1 eV": 45, "1.25 eV": 42, "1.5 eV": 34, "2 eV": 28, "3 eV": 23, "5 eV": 15}, "plasmonic_quality_−ε1/ε2_at_633_nm": 0.04, "colour_CIELAB": {"L*": 82, "a*": -2, "b*": 3, "C*": 4}, "sunlight_absorbed_by_an_opaque_piece_percent": 34, "daylight_through_a_10_nm_film_percent": 14, "width_of_hyperbolic_range_eV": 0.0, "absorption_of_a_small_sphere_in_water_um2_per_um3": {"400 to 700 nm": 9.9, "700 to 1350 nm": 3.6}, "mean_interband_ε2_from_800_to_2500_nm": 50}, "ground_state": {"method": "r²SCAN", "program": "dft", "energy_above_hull_meV_per_atom": 13, "magnetic_order": "none"}, "notes_on_the_results": {"notes": ["The free electrons' plasma energy is 6.57 eV (6.8 along a, 6.0 along b and 6.9 along c). The plasmon is given for light polarised along c, where the crystal conducts best. That polarisation's ε₁ first rises through zero at 1.96 eV, but with an ε₂ of 28 that is too damped to count as a plasmon. The lowest zero that is sharp, or has little loss, is the plasmon at 11.12 eV.", "Up to 8 eV, the mean ε₂ of the transitions between bands has local peaks of 28 at 4.0 eV and 4.5 at 7.7 eV. For light polarised along c, the ε₂ of the transitions between bands is already over 1 at 0.3 eV, the lowest energy that is looked at, so no onset is given. A clear window, in which it stays under 1 just above the plasmon, is looked for only where the plasmon lies under 5 eV.", "At 633 nm, depending on the polarisation, it reflects 60% along a, 61% along b and 59% along c, a contrast of 2 points.", "The absorption of a small sphere of it in water has no strong, clear peak between 0.5 and 5 eV, but rises to 25 μm² per μm³ by 5 eV. The sphere's plasmon needs ε₁ near −3.5 and a small ε₂.", "From 1.97 eV to 2.28 eV, ε₁ is negative for one polarisation and positive for another, and that is the widest of several such stretches. But to count as hyperbolic it has to be larger in size than ε₂ in both, and no such range is 0.05 eV wide. Within that stretch it comes nearest at 2.08 eV, where ε is 0.73 + 30i along a, −1.3 + 29i along b and 1.3 + 29i along c.", "The remaining notes are on the crystal's structure and ground state.", "The crystal lies 13 meV per atom above another structure of this formula, one from Alexandria in space group I4/mmm."]}, "run_times": {"this_property": ["r²SCAN single point with independent-particle optics (6 atoms, 720 k-points, 360-point k-mesh for the optics, 101 bands, k·p interpolation between the k-points): 92 s on 4 vCPUs (AMD EPYC)."]}}